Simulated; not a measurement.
{"formula": "K2CoV2O7", "space_group": "P-42_1m", "property": "electronic permittivity and Born charges", "method": {"name": "HSE06 perturbation theory, with the ions held, on the structure from r²SCAN+U (U = 2.3 eV on Co and 1 eV on V), in its magnetic order", "program": "dft", "known_error": "In our tests of HSE06 on 15 magnetic insulators, beside four in which it gave no value or didn't finish, the electronic permittivity was typically 6% from the measured one, and no crystal's mean error was much over 10%, except in two compounds of Eu, whose values were 20 and 51% too high."}, "notes": ["The indices and the reflectance, at normal incidence, hold well below the gap and above the vibrations, and the polarisability is by Clausius and Mossotti's relation. A single permittivity is a mean over directions, and the single index and the reflectance follow from the mean electronic permittivity. The principal indices are listed lowest first, and the birefringence is their spread.", "Tensors have x along a and y in the plane of a and b, and a Born tensor is that of the atom at its site's listed position, with a row for each direction of the field. An element's sites are numbered in the structure's order.", "The structure's stability wasn't tested in HSE06.", "The remaining notes are on the crystal's structure and ground state.", "In our tests on oxides, the gap in r²SCAN with a U missed measured ones by 0.5 eV on average, and was about as often too wide as too narrow.", "r²SCAN+U can choose the wrong magnetic order, or give one to a crystal that really has none."], "caution": "The crystal's structure or ground state is in some doubt; see the notes after the results.", "structure": {"cell": {"a": 8.454, "c": 5.577}, "sites": [["K", "4e", 0.1606, 0.6606, 0.4907], ["Co", "2a", 0, 0, 0], ["V", "4e", 0.3576, 0.8576, 0.0513], ["O", "2c", 0, 0.5, 0.8432], ["O", "4e", 0.3545, 0.8545, 0.756], ["O", "8f", 0.089, 0.1796, 0.8276]], "relaxed_in": "r²SCAN+U (U = 2.3 eV on Co and 1 eV on V)", "starting_structure": "a calculated one from the Materials Project"}, "values": {"electronic_permittivity": 2.98, "refractive_index": 1.73, "principal_refractive_indices": [1.599, 1.787, 1.787], "birefringence": 0.188, "reflectance_below_the_gap": 0.071, "electronic_polarisability_Å3_per_formula_unit": 18.9, "electronic_permittivity_tensor": [[3.19, 0, 0], [0, 3.19, 0], [0, 0, 2.56]], "born_charges_e": [{"site": "K", "mean": 1.22, "tensor": [[1.08, 0.18, -0.09], [0.18, 1.08, -0.09], [0.06, 0.06, 1.49]]}, {"site": "Co", "mean": 2.26, "tensor": [[2.93, -0.19, 0], [0.19, 2.93, 0], [0, 0, 0.92]]}, {"site": "V", "mean": 3.63, "tensor": [[4.02, 0.14, -0.03], [0.14, 4.02, -0.03], [-0.09, -0.09, 2.85]]}, {"site": "O1", "mean": -2.15, "tensor": [[-2.77, 2.1, 0], [2.1, -2.77, 0], [0, 0, -0.92]]}, {"site": "O2", "mean": -1.31, "tensor": [[-0.77, -0.12, 0.06], [-0.12, -0.77, 0.06], [-0.03, -0.03, -2.39]]}, {"site": "O3", "mean": -1.79, "tensor": [[-1.23, -0.67, -0.19], [-0.72, -3.18, -0.56], [-0.12, -0.41, -0.97]]}]}, "ground_state": {"method": "r²SCAN+U", "program": "dft", "energy_above_hull_meV_per_atom": 0, "magnetic_order": "ferromagnetic", "kind_of_order_is_decided_in_this_method": false}, "notes_on_the_results": {"notes": ["The remaining notes are on the crystal's structure and ground state.", "The magnetic order is undecided, since the lowest states are too close to rank with confidence."]}, "run_times": {"this_property": ["HSE06 single point (24 atoms, 16 k-points, spin-polarised): 2.2 min on 16 vCPUs (Intel Xeon 6975P-C).", "HSE06 DFPT permittivity and Born charges with their ground state (24 atoms, 16 k-points, further k-points of its own for the field's response, spin-polarised): 5.3 min on 32 vCPUs (AMD EPYC).", "Together these used 3.4 vCPU-hours."]}}